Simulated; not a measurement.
{"formula": "LaZnInSe3", "space_group": "P2_1/m", "property": "relaxed structure and formation energy", "method": {"name": "r²SCAN+rVV10", "program": "dft"}, "notes": ["The hull is built from a list of measured and predicted phases of these elements, in the same method. Most of those were relaxed by a learned potential and then loosely by DFT, which in a few left the potential's cell as it was.", "A label such as Se1 counts that element's sites, in the structure's order.", "Our list of phases has no other structure of this formula, so none was compared.", "The gap in r²SCAN+rVV10 is typically 20 to 30% too narrow, by our tests."], "caution": "Some of these results are doubtful; see the notes after them.", "structure": {"cell": {"a": 7.761, "b": 4.234, "c": 9.996, "beta": 99.1}, "sites": [["La", "2e", 0.2642, 0.25, 0.0857], ["Zn", "2e", 0.5384, 0.25, 0.6177], ["In", "2e", 0.8936, 0.25, 0.3414], ["Se", "2e", -0.0157, 0.25, 0.8402], ["Se", "2e", 0.3025, 0.25, 0.4156], ["Se", "2e", 0.459, 0.25, 0.8416]], "relaxed_in": "r²SCAN+rVV10", "before_relaxation": {"source": "a calculated one from the Open Quantum Materials Database", "space_group": "P2_1/m", "cell": {"a": 8.238, "b": 4.257, "c": 10.607, "beta": 104.79}, "sites": [["La", "2e", 0.2125, 0.25, 0.1329], ["Zn", "2e", 0.568, 0.25, 0.6085], ["In", "2e", 0.7855, 0.25, 0.3009], ["Se", "2e", 0.0395, 0.25, 0.8495], ["Se", "2e", 0.2843, 0.25, 0.4389], ["Se", "2e", 0.524, 0.25, 0.8304]]}}, "values": {"formation_energy_eV_per_atom": -1.272, "energy_above_hull_meV_per_atom": 95, "cohesive_energy_eV_per_atom": 4.05, "band_gap_eV": 1.7, "gap_is_direct": false, "least_direct_gap_eV": 1.84, "density_g_per_cm3": 5.69, "volume_Å3_per_atom": 27.03, "magnetic_order": "none", "dimensions_of_bonding": 3, "is_polar": false, "nearest_neighbours_Å": {"Zn–Se": 2.41, "La–Se": 3.01, "In–Se": 3.04}, "neighbours": {"La": "7 Se at 3.01 to 3.26 Å", "Zn": "4 Se (1 at 2.41 and 3 at 2.50 Å) [ZnSe₄ tetrahedron, angles 102 to 119°]", "In": "3 Se (2 at 3.04 and 1 at 3.14 Å) [distorted InSe₃ trigonal pyramid; 4 more Se at 3.71 to 3.72 Å]", "Se1": "3 La (1 at 3.01 and 2 at 3.03 Å) and 2 In at 3.04 Å", "Se2": "3 Zn at 2.50 Å, 1 In at 3.14 Å and 1 La at 3.26 Å", "Se3": "1 Zn at 2.41 Å and 3 La (2 at 3.02 and 1 at 3.07 Å)"}, "shortest_distances_of_other_pairs_Å": {"Zn–Zn": 3.15, "La–Zn": 3.77, "In–In": 3.95}, "lowest_mixture_of_other_formulas": [{"formula": "La2Se3", "space_group": "Pnma", "share_of_atoms": 0.417, "formation_energy_eV_per_atom": -2.356, "structure_is_by_analogy": true}, {"formula": "ZnSe", "space_group": "F-43m", "share_of_atoms": 0.333, "formation_energy_eV_per_atom": -0.828, "structure_is_from": "the Materials Project"}, {"formula": "InSe", "space_group": "R3m", "share_of_atoms": 0.167, "formation_energy_eV_per_atom": -0.654, "structure_is_from": "the Materials Project"}, {"formula": "In", "share_of_atoms": 0.083}], "energy_above_that_mixture_meV_per_atom": 95}, "notes_on_the_results": {"notes": ["DFT reaches this structure both by itself and after a learned potential has taken the relaxation's first steps. No distortion of lower symmetry was looked for, except any that an order of spins or orbitals brings, so the crystal may be unstable against one.", "The crystal's relaxation moved far from the starting structure.", "Through its 7 Se, La shares a face with 1 In, edges with 6 La and 2 Zn, and corners with 2 Zn and 4 In. Through its 4 Se, Zn shares edges with 2 La and 2 Zn, and corners with 2 La, 2 Zn (Zn–Se–Zn 116°) and 3 In. Through its 3 Se, In shares a face with 1 La, and corners with 4 La, 3 Zn and 2 In (In–Se–In 88°).", "The formation energy is relative to double hcp La, hcp Zn, fcc In and trigonal Se.", "No moments survive from a start with parallel spins.", "The band gap is indirect, from a point near k = (0.32, 0, −0.37) to Γ. The least direct gap lies at a point near k = (0.4, 0, −0.23). Here k is in the reciprocal axes of the conventional cell."], "on_the_method": {"known_error": "On compounds with a large volume per atom in our tests, it missed measured formation enthalpies by 0.06 eV per atom and volumes by 1.7% on average. Its competing phases and elements may have used any of our builds. Put on one zero, their energies agreed within 0.13 meV per atom in nine of ten, but about one magnetic run in fifty ended in another state."}}, "run_times": {"relaxation_and_ground_state": ["The learned potential PET-MAD, first guess at the structure, which DFT may not use (12 atoms): 44 s on 4 vCPUs (AMD EPYC).", "r²SCAN+rVV10 single point, 2 runs (12 atoms, 30 k-points, spin-polarised): 24 to 25 s each on 4 vCPUs (Intel Xeon).", "r²SCAN+rVV10 single point (12 atoms, 120 k-points): 10 s on 16 vCPUs (Intel Xeon).", "r²SCAN+rVV10 relaxation, 2 runs (12 atoms): 7 s (24 k-points, 2 steps) and 16 s (30 k-points, 9 steps) on 16 vCPUs (Intel Xeon).", "r²SCAN+rVV10 relaxation (12 atoms, 18 k-points, 10 steps): 38 s on 4 vCPUs (Intel Xeon).", "r²SCAN+rVV10 single point with band energies, 3 runs (12 atoms, 30 k-points): from 6 s (bands at 30 k-points) to 12 s (bands at 89 k-points) on 16 vCPUs (AMD EPYC), summing to 26 s.", "Together these used 24 vCPU-minutes."]}}